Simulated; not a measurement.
{"formula": "NaYb2TaO6", "space_group": "Pmn2_1", "property": "orbital make-up of the electronic states", "method": {"name": "r²SCAN, with Löwdin's projections of the states", "program": "our DFT code", "known_error": "In our tests on 61 crystals, our DFT code and VASP agreed within 0.05 eV on a centre and 1 point on a share nine times in ten, but another choice of orbitals often changes a share by 10 to 60% of itself, and typically moves a centre by 0.1 eV, or by 0.3 for an early metal's d and 0.7 for a metal's p."}, "notes": ["Our DFT code projects the states on free atoms' orbitals, made orthogonal by Löwdin's method, and our own script averages over energy, so counts and shares are approximate.", "A shell's centre is the mean energy of the middle 80% of its filled states, over all its element's atoms, and its marks are the means around their 10% and 90% points. Its count includes its share of the bonds, so a formally empty shell has one too.", "What a shell has below the lowest energy that is counted, as in the 2s bands of N, O and F, is left out, so its count can be short.", "Energies are from the valence-band top, and states are counted down to −12 eV. A shell may have gaps between its marks, so its centre is a mean and needn't be a level. Weight in a distant band can pull a mark far out, and the centre too.", "The shares of the highest filled and the lowest empty state are means over any states that are degenerate with them. Those within 0.3 eV can differ, since a flatter band nearby can outweigh that state.", "The rest of the states lies in shells that aren't named, such as most elements' outer s, or in no orbital, as between the atoms. Most metals' empty p shells aren't projected on, so their neighbours' counts and shares take in part of that weight.", "The d shell of Yb is wide enough to take in part of the neighbours' states, so its weight in the filled states can be too high.", "These states are calculated without spin–orbit coupling, which would split Ta 5d and Yb 4f.", "The remaining notes are on the crystal's structure and ground state.", "r²SCAN binds trivalent Yb too weakly, by about 0.6 eV for each Yb atom beyond its usual error, and divalent YbCl₂ by 0.4, in our tests against measurement. It also puts Yb's filled 4f levels too high, which narrows the gap of a compound of divalent Yb or closes it.", "Beside the open 4f shell of trivalent Ce, Eu or Yb, the gap in r²SCAN usually opens at the 4f levels, and was 4 to 8 times too narrow in our tests on five oxides.", "With spin–orbit coupling a gap in r²SCAN is usually too narrow, so it needn't be nearer the real one than the gap without.", "r²SCAN can choose the wrong magnetic order, or give one to a crystal that really has none."], "caution": "The crystal's structure or ground state is in some doubt; see the notes after the results.", "values": {"filled_shells": {"Yb 5d": {"electrons_per_atom": 1.2, "centre_eV": -3.1, "lower_mark_eV": -4.5, "upper_mark_eV": -1.4}, "Yb 4f": {"electrons_per_atom": 13.0, "centre_eV": -1.4, "lower_mark_eV": -2.6, "upper_mark_eV": -0.4}, "Ta 5d": {"electrons_per_atom": 2.3, "centre_eV": -3.98, "lower_mark_eV": -4.6, "upper_mark_eV": -2.6}, "O 2p": {"electrons_per_atom": 4.9, "centre_eV": -2.45, "lower_mark_eV": -4.3, "upper_mark_eV": -0.9}}, "shares_within_0.3_eV_of_the_valence_band_top_percent": {"Yb 4f": 76, "O 2p": 22, "Yb 5d": 1, "Ta 5d": 1, "the rest": 1}, "shares_within_0.3_eV_of_the_conduction_band_bottom_percent": {"Yb 4f": 91, "O 2p": 8, "the rest": 1}, "shares_of_the_highest_filled_state_percent": {"Yb 4f": 65, "O 2p": 33, "the rest": 1}, "shares_of_the_lowest_empty_state_percent": {"Yb 4f": 94, "O 2p": 5, "the rest": 1}, "other_spins_edge_below_the_valence_band_top_eV": 0.47, "other_spins_edge_above_the_conduction_band_bottom_eV": 3.38, "top_and_bottom_have_opposite_spins": false}, "structure": {"cell": {"a": 8.877, "b": 5.464, "c": 5.562}, "sites": [["Na", "2a", 0, 0.1714, 0], ["Yb", "4b", 0.2036, 0.2575, 0.4679], ["Ta", "2a", 0, 0.7537, 0.46], ["O", "2a", 0, 0.0713, 0.629], ["O", "2a", 0, 0.4437, 0.2856], ["O", "4b", 0.1576, 0.9129, 0.2469], ["O", "4b", 0.1616, 0.607, 0.6634]], "relaxed_in": "r²SCAN", "starting_structure": "a guess, made by putting other elements into another crystal's structure, and relaxing or resizing it with learned potentials"}, "ground_state": {"method": "r²SCAN", "program": "our DFT code", "energy_above_hull_meV_per_atom": 38, "magnetic_order": "ferromagnetic", "kind_of_order_is_decided_in_this_method": false}, "notes_on_the_results": {"notes": ["The remaining notes are on the crystal's structure and ground state.", "The crystal's relaxation moved far from the starting structure.", "The crystal's relaxation began in space group P2_1/c with 20 atoms in the primitive cell, and didn't keep that symmetry.", "The magnetic order is undecided, since the lowest states are too close to rank with confidence.", "The gap depends on the order: in r²SCAN and on the same k-points, another state, with opposed spins and no net moment, has a gap that is 0.16 eV wider."]}, "run_times": {"this_property": ["Our DFT code, r²SCAN single point with density of states (20 atoms, 144 k-points, 700-point k-mesh for the density of states, spin-polarised): 16 min on 16 vCPUs (Intel Xeon)."]}}